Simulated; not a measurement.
{"formula": "K2PaBr6", "space_group": "P2_1/c", "property": "relaxed structure and formation energy", "method": {"name": "r²SCAN+rVV10", "program": "dft", "known_error": "On compounds of Pa to Cm in our tests, with or without rVV10, it missed over 50 measured formation enthalpies by 0.07 to 0.08 eV per atom and 147 volumes by 2.2% on average. Its competing phases and elements may have used any of our builds. Put on one zero, their energies agreed within 0.13 meV per atom in nine of ten, but about one magnetic run in fifty ended in another state."}, "notes": ["A learned potential took the relaxation's first steps, and DFT finished it. No distortion of lower symmetry was looked for, except any that an order of spins or orbitals brings, so the crystal may be unstable against one.", "The values with spin–orbit coupling rest on a further run, with no atom moved and the spins started along c. All the others leave it out. With Pa to Cm we haven't tested the coupling's effect on the formation energy against measurement, and it can differ much between functionals and between programs.", "The hull is built from a list of measured and predicted phases of these elements, in the same method. Most of those were relaxed by a learned potential and then loosely by DFT, which in a few left the potential's cell as it was.", "In our tests the cohesive energies of Th to Cm missed by up to 1 eV per atom.", "A label such as Br1 counts that element's sites, in the structure's order.", "The formation energy is relative to bcc K, tetragonal Pa and solid Br₂.", "Our list of phases has no other structure of this formula, so none was compared.", "Few compounds of Pa have been made, so a missing competing phase is likelier than usual.", "A partly filled 5f shell has several states in r²SCAN, and a calculation can end in one that is up to 0.1 eV per atom above the lowest, with another gap and another ranking of the magnetic orders.", "The moments on protactinium are the spins alone, without the orbital moment, which opposes the spin and is usually as large or larger. The real moments on protactinium, and their order, may be quite different, or they may vanish.", "Protactinium has no stable isotope, so this crystal is radioactive.", "With spin–orbit coupling a gap in r²SCAN+rVV10 is usually too narrow, so it needn't be nearer the real one than the gap without.", "r²SCAN+rVV10 can choose the wrong magnetic order, or give one to a crystal that really has none."], "caution": "Some of these results are doubtful; see the notes after them.", "values": {"formation_energy_eV_per_atom": -1.873, "energy_above_hull_meV_per_atom": 0, "cohesive_energy_eV_per_atom": 3.83, "band_gap_eV": 1.26, "gap_is_direct": true, "least_direct_gap_eV": 1.26, "density_g_per_cm3": 4.17, "volume_Å3_per_atom": 34.89, "magnetic_order": "ferromagnetic", "kind_of_order_is_decided_in_this_method": false, "net_moment_μB_per_formula_unit": 1.0, "formation_energy_with_spin_orbit_eV_per_atom": -1.87, "band_gap_with_spin_orbit_eV": 1.05, "dimensions_of_bonding": 3, "is_polar": false, "nearest_neighbours_Å": {"Pa–Br": 2.79, "K–Br": 3.28}, "neighbours": {"K": "8 Br at 3.28 to 3.64 Å [1 more Br at 4.29 Å]", "Pa": "6 Br (2 at 2.79 and 4 at 2.81 Å) [PaBr₆ octahedron]", "Br1": "1 Pa at 2.79 Å and 2 K at 3.30 Å", "Br2": "1 Pa at 2.81 Å and 3 K (1 at 3.34, 1 at 3.49 and 1 at 3.64 Å)", "Br3": "1 Pa at 2.81 Å and 3 K (1 at 3.28, 1 at 3.45 and 1 at 3.58 Å)"}, "lowest_mixture_of_other_formulas": [{"formula": "PaBr4", "space_group": "I4_1/a", "share_of_atoms": 0.556, "formation_energy_eV_per_atom": -1.688, "structure_is_by_analogy": true}, {"formula": "KBr", "space_group": "Fm-3m", "share_of_atoms": 0.444, "formation_energy_eV_per_atom": -1.979, "structure_is_from": "the Materials Project"}], "energy_above_that_mixture_meV_per_atom": -56}, "structure": {"cell": {"a": 7.365, "b": 8.133, "c": 12.635, "beta": 123.91}, "sites": [["K", "4e", 0.2806, 0.09, 0.7488], ["Pa", "2a", 0, 0, 0], ["Br", "4e", 0.1568, 0.0224, 0.258], ["Br", "4e", 0.2267, 0.7028, 0.0479], ["Br", "4e", 0.3646, 0.1814, 0.05]], "relaxed_in": "r²SCAN+rVV10", "before_relaxation": {"source": "a calculated one from the Alexandria database", "space_group": "P2_1/c", "cell": {"a": 7.761, "b": 8.431, "c": 13.071, "beta": 123.35}, "sites": [["K", "4e", 0.2886, 0.0896, 0.7553], ["Pa", "2a", 0, 0, 0], ["Br", "4e", 0.127, 0.0345, 0.2455], ["Br", "4e", 0.2256, 0.7155, 0.058], ["Br", "4e", 0.3498, 0.175, 0.052]]}}, "notes_on_the_results": {"notes": ["Another state ties with parallel spins, which are shown by convention.", "The PaBr₄ in the mixture lies 4 meV per atom below a measured form, which is in space group I4_1/amd (COD 1527192).", "The magnetic order is undecided, since the lowest states are too close to rank with confidence. The spins lie 7.4 Å or more apart and hardly couple, so they would be paramagnetic at all but the lowest temperatures.", "The band gap is direct, at the zone-boundary point k = (0, 0.5, 0.5). Both edges of the gap belong to the majority spin. The valence bands are as high at Γ, to within 0.01 eV. r²SCAN puts the filled 5f levels of protactinium too high and the empty ones too low, so the real gap may be much wider than r²SCAN's, as it was by 1.5 to 2 eV in our tests of three dioxides. Here k is in the reciprocal axes of the conventional cell."]}, "run_times": {"relaxation_and_ground_state": ["The learned potential PET-MAD, first guess at the structure, which DFT may not use (18 atoms): 12 s on 4 vCPUs (Intel Xeon).", "r²SCAN+rVV10 single point, 11 runs (spin-polarised): from 7 s (18 atoms, 12 k-points, light settings) to 29 s (18 atoms, 72 k-points) on 16 vCPUs, summing to 2.5 min.", "r²SCAN+rVV10 single point, 2 runs (18 atoms, 12 k-points, light settings): 8 s and 11 s (spin-polarised) on 4 vCPUs (AMD EPYC).", "r²SCAN+rVV10 relaxation (18 atoms, 18 k-points, spin-polarised, 6 steps): 25 s on 16 vCPUs (Intel Xeon).", "r²SCAN+rVV10 single point with band energies, 3 runs (18 atoms, spin-polarised): from 11 s (12 k-points, bands at 15 k-points) to 26 s (72 k-points, bands at 55 k-points) on 16 vCPUs (AMD EPYC), summing to 57 s.", "r²SCAN+rVV10+SOC single point with band energies, 2 runs (18 atoms, 12 k-points): 21 s (bands at 15 k-points) and 24 s (with a search for the band edges over many further k-points) on 16 vCPUs (AMD EPYC).", "Together these used 75 vCPU-minutes."]}}